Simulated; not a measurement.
{"formula": "InSb", "space_group": "F-43m", "property": "Seebeck coefficient against doping and temperature", "of": {"carriers": "holes"}, "method": {"name": "Boltzmann equation at a constant relaxation time, on HSE06's bands with spin–orbit coupling, as our own script fitted them to its levels and r²SCAN's", "program": "The DFT code and BoltzTraP2 26.3.1", "known_error": "In our tests on five undoped semimetals at 300 K, it had the wrong sign in two, and missed the measured coefficients by 8 to 79 μV/K, while it gave another, Fe₂VAl, a false gap of about 1 eV. In our tests on 16 doped crystals with gaps under 1 eV in r²SCAN, it missed 66 measured coefficients by 20 μV/K in the median, and nine in ten by under 70."}, "notes": ["BoltzTraP2 interpolated the bands from 75 k-points that symmetry leaves distinct, and misses further points near the edges by about 3 meV.", "The undoped values hang on the gap, and the coefficient above all on the assumption that electrons and holes have the same relaxation time. At 300 K they hold only for a perfect crystal, since a real one's defects can outnumber so few carriers.", "Each mass is that of one parabolic band with as many holes and the same conductivity or Seebeck coefficient. Those are of the holes alone, and count the undoped crystal's own among them.", "While one sign of carrier conducts, the coefficient depends on how the relaxation time changes with energy, and not on its length. The second set of values has scattering in proportion to the density of states, which in doped crystals missed measurements by more, nearly always falling short, and sometimes had the wrong sign.", "Doping only moves the Fermi level in the static crystal's bands, which is crude at 10²¹ per cm³. Phonon drag and polarons are left out, and whether the crystal can be so doped or so heated isn't calculated.", "The remaining notes are on the crystal's structure and ground state.", "With spin–orbit coupling a gap in r²SCAN+rVV10 is usually too narrow, so it needn't be nearer the real one than the gap without."], "caution": "Some of these results are doubtful; see the notes after them.", "values": {"net_doping_per_cm3": [1e+18, 1e+19, 1e+20, 1e+21], "seebeck_coefficient_microvolt_per_K": {"300 K": [342, 203, 68, null], "600 K": [-6, 264, 128, null], "900 K": [-58, 198, 175, null]}, "seebeck_coefficient_with_scattering_by_density_of_states_microvolt_per_K": {"300 K": [-313, 97, 35, null], "600 K": [-114, -207, 48, null], "900 K": [-60, -135, -44, null]}, "conductivity_over_relaxation_time_1e18_per_ohm_m_s": {"300 K": [0.092, 0.85, 7.6, null], "600 K": [0.34, 0.83, 7.3, null], "900 K": [0.94, 1.0, 7.0, null]}, "undoped_seebeck_coefficient_microvolt_per_K": {"300 K": -164, "600 K": -101, "900 K": -88}, "undoped_seebeck_coefficient_with_scattering_by_density_of_states_microvolt_per_K": {"300 K": -154, "600 K": -69, "900 K": -48}, "undoped_conductivity_over_relaxation_time_1e18_per_ohm_m_s": {"300 K": 0.083, "600 K": 0.47, "900 K": 1.1}, "undoped_carriers_of_each_sign_per_cm3": {"300 K": 5.1e+16, "600 K": 4.9e+17, "900 K": 1.7e+18}, "fermi_level_below_the_valence_band_top_eV": {"300 K": [-0.05, 0.02, 0.15, null], "600 K": [-0.15, -0.04, 0.14, null], "900 K": [-0.23, -0.11, 0.1, null]}, "conductivity_mass_in_electron_masses": {"300 K": [0.33, 0.33, 0.37, null], "600 K": [0.35, 0.36, 0.38, null], "900 K": [0.38, 0.38, 0.4, null]}, "seebeck_mass_in_electron_masses": {"300 K": [0.46, 0.46, 0.5, null], "600 K": [0.49, 0.49, 0.53, null], "900 K": [0.53, 0.53, 0.56, null]}, "highest_power_factor_over_relaxation_time_1e10_W_per_m_K2_s": {"300 K": 4.0, "600 K": 13, "900 K": 29}, "doping_at_that_power_factor_per_cm3": {"300 K": 3e+19, "600 K": 9e+20, "900 K": 9e+20}, "seebeck_coefficient_at_that_power_factor_microvolt_per_K": {"300 K": 129, "600 K": 52, "900 K": 76}, "with_a_coefficient_of_at_least_100_microvolt_per_K": {"highest_power_factor_over_relaxation_time_1e10_W_per_m_K2_s": {"600 K": 12, "900 K": 26}, "doping_at_that_power_factor_per_cm3": {"600 K": 2e+20, "900 K": 4e+20}, "seebeck_coefficient_at_that_power_factor_microvolt_per_K": {"600 K": 106, "900 K": 101}}, "gap_of_these_bands_eV": 0.12}, "structure": {"cell": {"a": 6.522}, "sites": [["In", "4a", 0, 0, 0], ["Sb", "4c", 0.25, 0.25, 0.25]], "relaxed_in": "r²SCAN+rVV10", "starting_structure": "a measured one from the Crystallography Open Database"}, "ground_state": {"method": "r²SCAN+rVV10", "program": "dft", "energy_above_hull_meV_per_atom": 0, "magnetic_order": "none"}, "notes_on_the_results": {"notes": ["The bands are r²SCAN's, corrected by a fit to HSE06's own levels at 63 k-points. Near the edges the fit misses a point that is left out of it by about 10 meV, on average.", "The bands have a gap of 0.12 eV, against next to no gap or overlap in r²SCAN with spin–orbit coupling. A narrow gap or an overlap can change much with the method, and these results with it.", "Within 0.3 eV of their top, the valence bands have maxima at Γ (one valley, shared by 2 bands).", "The undoped crystal's own electrons and holes change the coefficient by 10 μV/K or more up to 10¹⁸ per cm³ at 300 K, up to 10¹⁹ at 600 K and up to 10¹⁹ at 900 K, and the second set's often at heavier doping and lower temperature too. Those values, of which some even have their sign reversed, hang on the gap, and on giving electrons and holes the same relaxation time.", "A null Seebeck coefficient at one doping is where the Fermi level would lie over 0.5 eV beyond the gap, which wasn't calculated.", "The highest power factor is sought among the dopings of 10¹⁷ to 10²¹ per cm³ that give the coefficient the carriers' own sign, and leave the Fermi level within 0.5 eV of the gap. At 600 and 900 K it is still rising at one of those limits. At 600 and 900 K its coefficient is under 100 μV/K in size, so the carriers' own conduction of heat would leave a poor thermoelectric.", "The remaining notes are on the crystal's structure and ground state.", "In r²SCAN+rVV10, a gap as narrow as this crystal's is often half the real one, or less."]}, "run_times": {"this_property": ["r²SCAN single point, 2 runs (2 atoms): 2 s (5×5×5 k-mesh) and 2 s (8×8×8 k-mesh) on 4 vCPUs (Intel Xeon).", "r²SCAN single point with band energies, 3 runs (2 atoms, 7×7×7 k-mesh): from 2 s (bands at 2 k-points) to 3 s (bands at 72 k-points) on 4 vCPUs (Intel Xeon), summing to 7 s.", "r²SCAN+SOC single point with band energies, 5 runs (2 atoms, 7×7×7 k-mesh): from 7 s (bands at 7 k-points) to 11 s (bands at 51 k-points) on 4 vCPUs (AMD EPYC), summing to 46 s.", "Gaussian-process model of a hybrid's correction to the bands, 4 runs: 1 s each on 4 vCPUs (AMD EPYC), summing to 4 s.", "HSE06+SOC single point with band energies, 3 runs (2 atoms, 5×5×5 k-mesh, light settings): from 39 s (bands at 5 k-points) to 2.9 min (bands at 28 k-points) on 16 vCPUs (AMD EPYC), summing to 5.9 min.", "BoltzTraP2, band interpolation and Boltzmann transport (2 atoms, 8 bands, 75 irreducible k-points): 15 s on 4 vCPUs (AMD EPYC).", "BoltzTraP2, band interpolation and search for valleys (2 atoms, 8 bands, 75 irreducible k-points): 18 s on 4 vCPUs (AMD EPYC).", "Together these used 1.7 vCPU-hours."]}}